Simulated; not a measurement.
{"material": "amorphous SiO₂/largely crystalline HfO₂ with an oxide layer of 75% Ti and 25% Nb", "family": "dipole layers between amorphous silica and largely crystalline hafnia", "design": {"dopant": "Ti", "codopant": "Nb", "share": 25}, "added_cations_1e14_per_cm2": {"Nb": 1.81, "Ti": 5.44}, "method": "Learned potentials made this structure. NEP89 quenched the two films, and PET-MAD relaxed them, and then, with every mass set to 25 u, melted the middle of the stack at 5000 K, held it at 3200 K for 4.5 ps, cooled it to 1400 K in 9 ps and then to 100 K, and relaxed it. r²SCAN at 500 eV (PAW, Γ point, dipole correction) then relaxed it for up to 12 steps, towards 0.12 eV/Å. Atoms tagged 0 stayed where the potentials put them, and those tagged 2 moved as one body. The undoped stacks' and crystalline oxides' values were calculated beforehand in the DFT code, with the same PAW files. A threshold shift is the vacuum step of a blank, which is the same stack with a layer of HfO₂, less this stack's.", "check_against_measurements": "This method missed its check: for six elements, differences between mean shifts were 0.32 V off, where 0.25 was allowed and predicting no change gives 0.44. That supports a large change's direction, and not its size. The other quantities are unchecked. No measured shift was compared for Nb. Measured with Ti alone, in other stacks: about +0.25 V for 1 nm of its oxide (Maeng et al., Applied Physics Letters 96, 082905, 2010).", "limits": "There is no silicon channel, gate metal or fixed charge, and the layer was put at the interface by hand. The potentials have no explicit long-range electrostatics. PET-MAD's energies favour large dipoles more than r²SCAN's do, so it probably exaggerates differences between layers. The slab's free faces can set its gap. The melt's height is fixed by an assumed volume for each oxide, which the added thickness mostly repeats.", "note": "This is one small glass. Its step scatters from glass to glass by 0.6 to 1.2 V, depending on the layer, so only the mean of many is a prediction. A state's shares are as the DFT code divides it among the atoms, and another division would give other shares.", "zero_of_the_shifts": "The blank only adds HfO₂ to HfO₂, which should shift nothing, yet its vacuum step lies 0.26 ± 0.05 V from that of the stack with no layer, for an unknown cause. So the zero of these shifts is unsure by about that much, and those from the blank were mostly more negative than the measured ones. This layer's mean shift is negative from the blank and positive from the stack with no layer, so the calculation doesn't show which way it moves a threshold.", "threshold_shift_of_all_cells_V": {"mean": -0.107, "standard_error": 0.066, "cells": 125, "mean_from_the_stack_with_no_layer": 0.155}, "r2SCAN": {"vacuum_step_hafnia_less_silica_eV": 0.651, "slab_gap_eV": 2.374, "highest_filled_state_shares": {"Si": 0.0, "O": 0.95, "Hf": 0.05, "Ti": 0.0, "Nb": 0.0}, "lowest_empty_state_shares": {"Si": 0.02, "O": 0.22, "Hf": 0.0, "Ti": 0.74, "Nb": 0.01}, "threshold_shift_V": -2.069, "largest_force_left_eV_per_angstrom": 0.118, "dopants": {"Nb": {"effective_coordination_number": 4.62, "oxygen_bond_angstrom": 1.93, "share_of_its_oxygens_on_Si": 0.11, "share_of_its_oxygens_on_Hf": 0.67}, "Ti": {"effective_coordination_number": 4.32, "oxygen_bond_angstrom": 1.868, "share_of_its_oxygens_on_Si": 0.64, "share_of_its_oxygens_on_Hf": 0.18}}, "Si_O_Si_bridges": 39, "oxygens_on_one_Si": 18, "O_O_bonds": 0}, "structure_from_the_learned_potentials": {"cell_angstrom": [10.5, 10.5, 29.0], "elements": "Si O O Si Si Si Si O O Si Si O Si O O O O O O Si O O Si O O O O Si O Si O Si O O O O O O Si O O O Si O Si O Si Si O Si O Si Si O O Si O O O O O O O Si O Si O O O O O O O O O Hf Hf Hf O O O Hf O Hf O Hf O Hf Hf Hf O O O Hf O O Hf Hf O O Hf Hf O O O Hf O O Hf O O Hf O O O O O Hf Hf O O Hf O O Hf O O Hf Hf O O O O O O O O O O O Hf O O O O O O Ti O Ti O O O Ti O Ti O Nb O O O O O O O Ti Ti O Nb", "tags": "0001100000110101011101100110010111110111010011111000110111100100101010101212122222122221221121121121212111221112112121221122122221112112112111221111111111111111111111111", "positions_angstrom": [[0.76, 0.581, 5.82], [4.452, 4.374, 7.986], [8.65, 3.185, 6.709], [4.112, 3.682, 12.138], [10.26, 5.365, 9.923], [4.683, 7.5, 6.519], [5.706, 1.906, 5.912], [0.191, 9.733, 6.527], [2.17, 0.05, 5.168], [8.631, 1.666, 6.12], [6.287, 7.193, 10.466], [4.659, 7.175, 10.278], [9.533, 9.768, 7.669], [5.777, 7.696, 16.213], [4.379, 6.017, 5.907], [0.077, 4.831, 11.334], [1.183, 1.844, 6.745], [0.246, 8.431, 11.533], [8.704, 4.612, 13.423], [8.35, 1.428, 11.793], [5.341, 3.475, 5.648], [5.709, 10.052, 9.096], [7.787, 3.919, 16.526], [3.704, 10.429, 7.422], [3.813, 7.754, 7.875], [4.915, 10.408, 11.56], [10.408, 6.87, 9.487], [9.352, 4.511, 7.313], [2.787, 3.875, 6.009], [10.007, 3.829, 12.626], [4.206, 8.718, 5.529], [6.791, 6.583, 15.622], [10.346, 9.541, 9.104], [9.214, 4.61, 16.243], [8.873, 2.957, 11.618], [7.367, 0.779, 10.656], [7.197, 1.58, 5.37], [6.777, 8.644, 10.995], [3.273, 4.319, 9.114], [6.878, 6.044, 11.415], [8.646, 0.603, 7.362], [3.892, 4.004, 10.545], [1.56, 3.396, 6.957], [2.054, 3.38, 8.502], [3.341, 7.27, 9.325], [3.168, 4.593, 13.05], [0.554, 8.368, 9.972], [3.669, 0.904, 11.234], [2.158, 8.282, 9.766], [7.62, 7.162, 7.668], [9.89, 1.242, 5.127], [4.726, 0.668, 8.453], [6.231, 10.121, 10.638], [3.743, 2.122, 12.274], [8.622, 8.436, 7.665], [0.584, 8.114, 13.101], [7.082, 6.803, 9.117], [3.908, 1.36, 9.669], [5.663, 3.833, 12.576], [9.582, 4.357, 8.909], [0.354, 4.46, 6.678], [2.231, 0.967, 15.258], [4.675, 0.869, 5.193], [4.265, 4.461, 6.362], [7.492, 1.299, 13.138], [3.661, 10.243, 5.797], [2.59, 5.808, 9.254], [8.454, 5.859, 7.084], [0.499, 4.727, 13.726], [5.608, 1.663, 7.53], [9.698, 0.481, 11.77], [6.298, 7.531, 6.781], [4.76, 5.129, 20.274], [6.543, 1.554, 23.871], [10.094, 8.462, 20.208], [5.105, 1.553, 22.345], [7.207, 0.832, 14.976], [10.361, 5.048, 22.341], [6.218, 10.302, 22.058], [8.988, 5.047, 23.809], [3.692, 6.808, 21.866], [10.355, 1.552, 22.342], [9.994, 3.15, 18.312], [5.103, 8.554, 22.351], [3.69, 10.306, 21.863], [7.691, 10.301, 23.443], [8.95, 3.293, 21.858], [3.368, 6.891, 19.779], [7.693, 6.8, 23.443], [7.694, 3.298, 23.441], [7.551, 8.604, 19.934], [2.33, 7.259, 17.768], [3.732, 8.558, 23.823], [0.665, 4.872, 18.409], [7.558, 1.447, 19.711], [8.943, 6.803, 21.858], [3.698, 10.42, 19.653], [8.616, 10.329, 19.819], [1.291, 8.553, 23.87], [10.081, 4.989, 20.145], [2.441, 6.803, 23.448], [8.571, 3.166, 19.787], [6.226, 3.301, 22.05], [10.064, 1.562, 20.276], [7.46, 3.616, 18.066], [3.546, 3.162, 19.526], [0.977, 3.3, 22.05], [6.549, 5.049, 23.871], [0.788, 1.53, 18.623], [5.268, 0.669, 15.386], [4.432, 9.424, 17.754], [2.442, 3.3, 23.444], [3.818, 1.329, 17.897], [2.314, 8.727, 19.788], [0.97, 6.802, 22.057], [7.303, 6.729, 18.311], [0.968, 10.304, 22.057], [8.738, 6.743, 19.78], [2.438, 10.304, 23.447], [8.984, 8.553, 23.813], [7.532, 4.984, 20.136], [6.18, 8.408, 18.434], [3.734, 1.553, 23.819], [3.699, 3.299, 21.862], [6.05, 5.063, 18.686], [6.218, 6.804, 22.06], [1.297, 5.05, 23.87], [10.355, 8.553, 22.343], [5.11, 5.05, 22.346], [7.565, 2.648, 15.617], [2.216, 1.312, 19.949], [10.208, 6.754, 18.313], [8.94, 10.303, 21.856], [4.715, 3.748, 18.127], [4.772, 1.544, 20.254], [6.544, 8.552, 23.873], [1.703, 10.386, 17.466], [7.596, 9.565, 17.431], [1.291, 1.556, 23.872], [1.928, 3.22, 18.177], [0.734, 8.586, 18.464], [9.632, 0.367, 15.659], [3.737, 5.052, 23.815], [8.984, 1.547, 23.816], [3.078, 8.999, 15.605], [2.236, 5.246, 19.622], [4.742, 6.762, 18.263], [6.965, 5.046, 12.885], [6.448, 6.268, 14.067], [9.909, 5.799, 14.983], [0.117, 8.608, 16.352], [8.337, 7.06, 15.794], [0.805, 9.646, 13.734], [0.802, 10.225, 15.69], [1.002, 5.87, 15.762], [0.769, 0.726, 12.563], [7.737, 9.424, 14.7], [3.688, 0.359, 16.358], [4.905, 8.626, 20.159], [1.937, 7.212, 13.229], [9.903, 7.314, 13.793], [2.163, 0.333, 11.43], [3.56, 6.131, 15.344], [6.606, 5.098, 16.318], [0.471, 2.46, 12.898], [8.711, 8.976, 16.092], [2.169, 5.658, 14.154], [10.029, 10.318, 18.422], [3.732, 7.534, 16.525]]}, "structure_after_r2SCAN": {"cell_angstrom": [10.5, 10.5, 29.0], "elements": "Si O O Si Si Si Si O O Si Si O Si O O O O O O Si O O Si O O O O Si O Si O Si O O O O O O Si O O O Si O Si O Si Si O Si O Si Si O O Si O O O O O O O Si O Si O O O O O O O O O Hf Hf Hf O O O Hf O Hf O Hf O Hf Hf Hf O O O Hf O O Hf Hf O O Hf Hf O O O Hf O O Hf O O Hf O O O O O Hf Hf O O Hf O O Hf O O Hf Hf O O O O O O O O O O O Hf O O O O O O Ti O Ti O O O Ti O Ti O Nb O O O O O O O Ti Ti O Nb", "tags": "0001100000110101011101100110010111110111010011111000110111100100101010101212122222122221221121121121212111221112112121221122122221112112112111221111111111111111111111111", "positions_angstrom": [[0.76, 0.581, 5.82], [4.452, 4.374, 7.986], [8.65, 3.185, 6.709], [4.009, 3.679, 12.154], [10.133, 5.36, 10.006], [4.683, 7.5, 6.519], [5.706, 1.906, 5.912], [0.191, 9.733, 6.527], [2.17, 0.05, 5.168], [8.631, 1.666, 6.12], [6.271, 7.201, 10.493], [4.647, 7.168, 10.268], [9.533, 9.768, 7.669], [5.623, 7.557, 16.358], [4.379, 6.017, 5.907], [-0.096, 4.769, 11.399], [1.183, 1.844, 6.745], [0.236, 8.508, 11.585], [8.586, 4.614, 13.522], [8.141, 1.426, 11.977], [5.341, 3.475, 5.648], [5.698, 10.064, 9.117], [7.71, 3.866, 16.689], [3.704, 10.429, 7.422], [3.813, 7.754, 7.875], [4.669, 10.296, 11.522], [10.358, 6.864, 9.601], [9.352, 4.511, 7.313], [2.787, 3.875, 6.009], [9.87, 3.784, 12.733], [4.206, 8.718, 5.529], [6.635, 6.474, 15.724], [10.333, 9.532, 9.108], [9.124, 4.531, 16.275], [8.681, 2.946, 11.756], [7.093, 0.856, 10.857], [7.197, 1.58, 5.37], [6.697, 8.662, 11.043], [3.264, 4.326, 9.113], [6.844, 6.058, 11.454], [8.646, 0.603, 7.362], [3.844, 4.012, 10.553], [1.56, 3.396, 6.957], [2.054, 3.38, 8.502], [3.324, 7.269, 9.326], [3.052, 4.59, 13.042], [0.528, 8.376, 10.024], [3.508, 0.897, 11.199], [2.127, 8.265, 9.774], [7.62, 7.162, 7.668], [9.89, 1.242, 5.127], [4.726, 0.668, 8.453], [6.073, 10.113, 10.71], [3.656, 2.108, 12.242], [8.622, 8.436, 7.665], [0.479, 8.118, 13.173], [7.095, 6.842, 9.138], [3.856, 1.351, 9.641], [5.564, 3.844, 12.584], [9.582, 4.357, 8.909], [0.354, 4.46, 6.678], [2.13, 0.878, 15.477], [4.675, 0.869, 5.193], [4.265, 4.461, 6.362], [7.377, 1.3, 13.372], [3.661, 10.243, 5.797], [2.59, 5.814, 9.21], [8.454, 5.859, 7.084], [0.396, 4.662, 13.797], [5.608, 1.663, 7.53], [9.459, 0.442, 11.833], [6.298, 7.531, 6.781], [4.662, 5.078, 20.503], [6.419, 1.497, 24.115], [9.98, 8.398, 20.43], [4.981, 1.496, 22.589], [7.105, 0.723, 15.205], [10.237, 4.992, 22.585], [6.094, 10.245, 22.302], [8.864, 4.99, 24.053], [3.568, 6.752, 22.11], [10.231, 1.496, 22.586], [9.93, 3.131, 18.541], [4.979, 8.498, 22.595], [3.566, 10.249, 22.107], [7.567, 10.245, 23.687], [8.826, 3.236, 22.102], [3.289, 6.845, 20.024], [7.569, 6.744, 23.688], [7.57, 3.241, 23.685], [7.446, 8.603, 20.052], [2.18, 7.089, 17.969], [3.608, 8.501, 24.067], [0.605, 4.84, 18.748], [7.465, 1.431, 19.881], [8.82, 6.746, 22.103], [3.592, 10.341, 19.889], [8.523, 10.32, 20.084], [1.167, 8.496, 24.114], [9.965, 4.946, 20.409], [2.317, 6.746, 23.692], [8.483, 3.14, 20.012], [6.102, 3.244, 22.294], [9.961, 1.52, 20.5], [7.453, 3.681, 18.263], [3.475, 3.097, 19.804], [0.853, 3.244, 22.294], [6.425, 4.992, 24.115], [0.689, 1.482, 18.845], [5.163, 0.541, 15.597], [4.281, 9.283, 17.934], [2.318, 3.244, 23.688], [3.712, 1.194, 18.107], [2.198, 8.656, 19.952], [0.846, 6.746, 22.301], [7.202, 6.672, 18.496], [0.844, 10.247, 22.301], [8.611, 6.707, 20.009], [2.314, 10.247, 23.691], [8.86, 8.496, 24.058], [7.415, 4.951, 20.38], [6.074, 8.341, 18.577], [3.61, 1.496, 24.064], [3.575, 3.242, 22.106], [5.949, 5.01, 18.916], [6.094, 6.747, 22.304], [1.173, 4.993, 24.114], [10.231, 8.497, 22.587], [4.986, 4.993, 22.59], [7.458, 2.504, 15.922], [2.11, 1.212, 20.159], [10.082, 6.677, 18.532], [8.816, 10.247, 22.1], [4.672, 3.624, 18.398], [4.662, 1.469, 20.488], [6.42, 8.495, 24.117], [1.55, 10.308, 17.652], [7.417, 9.484, 17.435], [1.167, 1.499, 24.116], [1.864, 3.177, 18.48], [0.598, 8.522, 18.669], [9.503, 0.31, 15.812], [3.613, 4.995, 24.059], [8.86, 1.491, 24.06], [2.93, 8.876, 15.812], [2.138, 5.207, 19.959], [4.626, 6.678, 18.456], [6.86, 5.046, 12.94], [6.285, 6.201, 14.153], [9.769, 5.764, 15.031], [-0.023, 8.554, 16.518], [8.188, 6.962, 15.852], [0.672, 9.651, 13.818], [0.67, 10.186, 15.875], [0.878, 5.962, 15.725], [0.57, 0.652, 12.562], [7.689, 9.357, 14.742], [3.576, 0.24, 16.57], [4.796, 8.54, 20.369], [1.834, 7.218, 13.295], [9.774, 7.299, 13.804], [1.974, 0.395, 11.37], [3.425, 6.046, 15.458], [6.501, 4.998, 16.422], [0.292, 2.372, 12.983], [8.58, 8.859, 16.171], [2.064, 5.653, 14.215], [9.896, 10.253, 18.65], [3.576, 7.408, 16.716]]}, "run_times": ["melt and quench of 2 cells with the learned potential PET-MAD, 64 runs (169 atoms): 2,472 to 5,498 s each on 4 vCPUs (AMD EPYC, Intel Xeon).", "r²SCAN relaxation, 127 runs (169 atoms): 113 to 826 s each on 16 vCPUs (AMD EPYC, Intel Xeon).", "HSE06 single point, 4 runs (169 atoms): 507 to 950 s each on 16 vCPUs (AMD EPYC, Intel Xeon)."]}